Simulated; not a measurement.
{"formula": "CuZnP2O7", "space_group": "P-1", "property": "refractive index and optical absorption", "method": {"name": "r²SCAN by independent particles, moved to HSE06's gap, without excitons, local fields, phonons or spin–orbit coupling", "program": "dft", "known_error": "We have no test on magnets, and in our tests on 54 other crystals with direct gaps over 1.2 eV, it missed the refractive index measured below the gap by 3% on average."}, "notes": ["The onsets share the error of HSE06's gap. In our tests on nine magnetic oxides of copper, HSE06's gap was always wider than the measured one, by 1.4 eV on average.", "The remaining notes are on the crystal's structure and ground state.", "r²SCAN can choose the wrong magnetic order, or give one to a crystal that really has none."], "caution": "Some of these results are doubtful; see the notes after them.", "structure": {"cell": {"a": 6.08, "b": 6.279, "c": 7.112, "alpha": 69.68, "beta": 75.96, "gamma": 80.83}, "sites": [["Cu", "2i", 0.1617, 0.0939, 0.2763], ["Zn", "2i", 0.4403, 0.285, 0.6986], ["P", "2i", 0.1002, 0.6388, 0.174], ["P", "2i", 0.3418, 0.7895, 0.7355], ["O", "2i", 0.1027, 0.3943, 0.3093], ["O", "2i", 0.1311, 0.248, 0.8659], ["O", "2i", 0.1528, 0.9486, 0.6451], ["O", "2i", 0.2352, 0.7849, 0.2344], ["O", "2i", 0.25, 0.6225, 0.9557], ["O", "2i", 0.4561, 0.6301, 0.6138], ["O", "2i", 0.4888, 0.0663, 0.2445]], "relaxed_in": "r²SCAN", "starting_structure": "a calculated one from the Alexandria database"}, "values": {"refractive_index_at_long_wavelengths": 1.69, "electronic_permittivity": 2.84, "refractive_index_at_589_nm": 1.71, "refractive_index_at_589_nm_by_polarisation": {"nearly perpendicular to the ab plane": 1.64, "at 10° from b": 1.74, "along a": 1.74}, "birefringence_at_long_wavelengths": 0.093, "birefringence_at_589_nm": 0.106, "abbe_number": 48, "onset_of_direct_absorption_at_1_per_μm_eV": 4.43, "onset_above_band_gap_eV": 0.03, "onset_of_direct_absorption_at_10_per_μm_eV": 4.63, "direct_absorption_at_589_nm_per_μm": 0, "efficiency_of_an_ideal_solar_cell_0.5_μm_thick_by_direct_absorption_percent": 0.0}, "ground_state": {"method": "r²SCAN", "program": "dft", "energy_above_hull_meV_per_atom": 10, "magnetic_order": "antiferromagnetic"}, "notes_on_the_results": {"notes": ["Every transition is moved up by 2.54 eV, which makes the least direct gap 4.43 eV, as in HSE06. The band gap in HSE06 is 4.40 eV, and without phonons nothing is absorbed between the two.", "The transition across r²SCAN's least direct gap is weak: its Kane energy 2|p|²/m is 0.03 eV, as a mean over polarisations. No transition at that point up to 3.0 eV higher has a mean Kane energy of 1 eV.", "The polarisations' onsets lie close together: their spread, from where one reaches 1 per μm to where all do, is 0.07 eV.", "Up to 11 eV, the mean ε₂, smoothed by 0.1 eV, has peaks of 1.1 at 4.7 eV, 0.81 at 5.7 eV and 0.63 at 6.8 eV.", "The shift exceeds the gap that it corrects, so the strength of the absorption near the edge is uncertain. Where that absorption is strong, the index is uncertain too, even at long wavelengths. In a magnet one shift for all transitions is crude, and those within an ion's own shell, which colour many such crystals, are missing. Local fields, which are strong in a molecule or a molecular ion, would lower the index most along its bonds, and can halve the birefringence.", "The remaining notes are on the crystal's structure and ground state.", "The crystal lies 10 meV per atom above another structure of this formula, one from the Materials Project in space group P-1 too but with its atoms arranged differently.", "Without a U, the gap in r²SCAN of a compound with moments on an open d shell can be several times too narrow."]}, "run_times": {"this_property": ["HSE06 single point with band energies (44 atoms, 18 k-points, bands at 7 k-points, spin-polarised): 65 s on 32 vCPUs (AMD EPYC).", "r²SCAN single point with independent-particle optics (44 atoms, 84 k-points, 42-point k-mesh for the optics, 280 bands, k·p interpolation between the k-points, spin-polarised): 2.1 min on 16 vCPUs (AMD EPYC).", "r²SCAN single point with independent-particle optics (44 atoms, 84 k-points, 1 k-point for the optics, 59 empty bands, spin-polarised): 87 s on 16 vCPUs (AMD EPYC).", "Together these used 91 vCPU-minutes."]}}